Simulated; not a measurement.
{"formula": "Cu3(PO4)2·H2O", "space_group": "C2/c", "property": "a calculation that gave no result", "of": {"calculation": "magnetocrystalline anisotropy", "settings": {"functional": "r2SCAN", "self-consistent": false}}, "method": {"name": "magnetocrystalline anisotropy, for the crystal as relaxed in r²SCAN+U (U = 3 eV on Cu)", "program": "dft"}, "notes": ["The remaining notes are on the crystal's structure and ground state.", "In our tests on ten oxides and oxychlorides of divalent Cu, the gap in r²SCAN with a U missed measured ones by 0.4 eV on average, and was from 1.0 too narrow to 0.4 too wide.", "r²SCAN+U can choose the wrong magnetic order, or give one to a crystal that really has none."], "caution": "The crystal's structure or ground state is in some doubt; see the notes after the results.", "structure": {"cell": {"a": 17.841, "b": 6.198, "c": 12.114, "beta": 103.82}, "sites": [["Cu", "8f", 0.0885, 0.1864, 0.3586], ["Cu", "8f", 0.1133, 0.4136, 0.6775], ["Cu", "8f", 0.2337, 0.0954, 0.8996], ["H", "8f", 0.0308, -0.0087, 0.1369], ["H", "8f", 0.0481, 0.2307, 0.0965], ["P", "8f", 0.0674, 0.322, 0.9032], ["P", "8f", 0.2486, 0.106, 0.6451], ["O", "8f", 0.0187, 0.2624, 0.6235], ["O", "8f", 0.0229, 0.1488, 0.1488], ["O", "8f", 0.0816, 0.4917, 0.3237], ["O", "8f", 0.0964, 0.3827, 0.0273], ["O", "8f", 0.1102, 0.1211, 0.8718], ["O", "8f", 0.1648, 0.1648, 0.626], ["O", "8f", 0.2029, 0.2063, 0.3894], ["O", "8f", 0.2139, 0.4427, 0.2276], ["O", "8f", 0.2425, 0.4048, 0.9257]], "relaxed_in": "r²SCAN+U (U = 3 eV on Cu)", "starting_structure": "a measured one from the Crystallography Open Database"}, "ground_state": {"method": "r²SCAN+U", "program": "dft", "energy_above_hull_meV_per_atom": 0, "magnetic_order": "antiferromagnetic"}, "notes_on_the_results": {"notes": ["The anisotropy is not settled, since second variation couldn't be solved, and self-consistent runs alone aren't made for an order of so low a symmetry. The finest k-mesh has 8 points, with a smearing of 0.05 eV.", "The remaining notes are on the crystal's structure and ground state.", "In rougher runs, whose k-points may differ, another magnetic order lies only 2.9 meV per Cu above the one that is given, and has a gap in r²SCAN+U that is about 0.3 eV narrower."]}, "run_times": {"this_calculation": ["r²SCAN single point with force-theorem magnetic anisotropy, stopped by an error (128 atoms, 8 k-points, spin-polarised): 11 min on 16 vCPUs (Intel Xeon).", "r²SCAN single point (128 atoms, 8 k-points, spin-polarised): 3.7 min on 16 vCPUs (Intel Xeon).", "pymatgen, Ewald sums of magnetic dipoles: 1 s on 4 vCPUs (AMD EPYC).", "Together these used 3.8 vCPU-hours."]}}